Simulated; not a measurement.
{"formula": "ThFe2Ge2", "space_group": "I4/mmm", "property": "magnetic moments under pressure", "method": {"name": "r²SCAN, from cells of slightly less and more volume with the shape and atoms relaxed, at 0 K", "program": "dft", "known_error": "In our tests of r²SCAN on three strongly magnetic metals, the net moment's fall with pressure was within 12% of the measured one in two of them, but three times too small in YFe₂, and in 29 crystals whose d ln m/d ln V was 1 or more, another meta-GGA found no magnetic order in half, and typically differed by a factor of two in the rest."}, "notes": ["The values leave out spin–orbit coupling.", "The remaining notes are on the crystal's structure and ground state.", "r²SCAN can give a metal moments that are too large, or that the real one lacks, and can choose the wrong order."], "caution": "Some of these results are doubtful; see the notes after them.", "structure": {"cell": {"a": 4.115, "c": 10.416}, "sites": [["Th", "2a", 0, 0, 0], ["Fe", "4d", 0, 0.5, 0.25], ["Ge", "4e", 0, 0, 0.3741]], "relaxed_in": "r²SCAN", "starting_structure": "a calculated one from the Materials Project"}, "values": {"log_moment_slope_with_log_volume": 0.92, "hydrostatic_bulk_modulus_GPa": 119}, "ground_state": {"method": "r²SCAN", "program": "dft", "energy_above_hull_meV_per_atom": 0, "magnetic_order": "antiferromagnetic"}, "notes_on_the_results": {"notes": ["With 2% less and more volume (steps of 0.02 in ln V), and the shape and atoms relaxed, in the same magnetic order, the pressure changes by +2.48 and −2.27 GPa, which is a bulk modulus of 119 GPa. Each 1% of volume changes a by 0.29% and c by 0.41%.", "The integral of the spin density's size, which is 1.20 μB per atom, changes by −1.89% when squeezed and by +1.78% when stretched, so d ln m/d ln V is 0.92.", "Its elastic constants didn't settle whether the structure is mechanically stable, and these results are for it with its symmetry kept.", "The remaining notes are on the crystal's structure and ground state.", "In its magnetic order, a distortion strains the crystal by up to 1.7%, which is averaged out in the structure that is given."]}, "run_times": {"this_property": ["r²SCAN relaxation in a fixed cell, 6 runs (10 atoms, 560 k-points, spin-polarised): from 23 s (2 steps) to 49 s (3 steps) on 16 vCPUs (AMD EPYC), summing to 3.7 min."]}}